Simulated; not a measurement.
{"conductor": "Rh (fcc)", "boundary": "Σ3 (112)[1-10] symmetric tilt boundary", "disorientation_deg": 60.0, "guest": "Ta", "series": ["The resistance that guests add to the Σ3 (112)[1-10] symmetric tilt boundary of Rh (fcc)", "The resistance that Ta adds to conductors' grain boundaries"], "method": "Landauer transmission at zero bias between two semi-infinite perfect crystals, from plane-wave PAW DFT in our DFT code, in r²SCAN, PBEsol and LAK (the meta-GGA of Lebeda, Aschebrock and Kümmel), all on one structure. The junction's potential comes from a slab of 62 atoms, with about 15 Å or more of each crystal, k-points that span 38 Å or more, a Gaussian smearing of 0.1 eV and no search for lower electronic states. Each crystal's potential comes from a bulk run of its own. The plane waves fade out smoothly around 450 eV in r²SCAN, 360 eV in PBEsol and 570 eV in LAK. The conductance per area, G, is averaged over the electrons' energies at 300 K, with the atoms at rest, and is summed over 905 inequivalent k-points in r²SCAN, which the program refined. With G₁ and G₂ the perfect crystals' ballistic conductances, the specific resistance is 1/G − (1/G₁ + 1/G₂)/2, a formula that takes the arriving electrons' directions to be randomised. 1 fΩ m² is 10⁻¹⁵ Ω m². Those sizes and methods are of the cell with 5.65 guests per nm². The clean boundary has the same cutoffs, in its own repeat.", "structure_found_by": "The clean boundary is flat, ordered and at 0 K. 2,551 trials on interatomic potentials, ranked by the learned potential PET-MAD, proposed its forms. r²SCAN relaxed the best in a periodic bicrystal, whose boundaries are about 13 Å apart, and this is the lowest that ended soundly, or the simplest that ties with it. It was then set between two perfect crystals at r²SCAN's lattice, which were held at the offset of that bicrystal's grains, and r²SCAN relaxed the 19 Å between them again, in a slab with about 7 Å or more of each. At 1.41 guests per nm², a learned potential proposed the guest's sites, r²SCAN relaxed 6 of them, and the lowest sound one was taken. Each denser cell starts from that site in a smaller repeat, with no new search, so it needn't be the lowest form at its coverage, and whether it would form wasn't calculated. Every cell was relaxed as a bicrystal with guests at one of its two boundaries, whose grains could part and slide, and then between perfect crystals as the clean one was. The guests are an ordered array, and not a random one. The dilute guest had no moment over 0.1 μB, so no cell has spin.", "tests": "On 15 ordered grain boundaries in 11 conductors, 25 Å of each crystal in the slab changed the resistance by at most 0.5%. Relaxing a region about 10 Å thicker around each of those boundaries changed its resistance by at most 2%. As a second code, SIESTA with TBtrans repeated 200 of our smaller ordered boundaries in PBEsol, on the same structures and by the same formula. Of those, 95 had a guest, and 183 were drawn at random. It gave no result on 2 more. Our DFT code's whole resistance differed from SIESTA's by a median 1.3%, and by at most 20%. In seven null tests, in which the guest was the host's own atom in a shaken supercell, the resistance came within 1.5% of the clean boundary's, and our margin for a real change is twice that. Without the refined run, what the guests add in the main method moved by a median 0.2% of the clean boundary's resistance, and by at most 3%, in 51 cells of 19 cases. A null test at copper's coherent twin was then 3.6% off, so without that run the margin is 7% at a boundary that reflects under a tenth.", "lab_check": "We found no usable measurement of what a known amount of an impurity adds to a boundary's resistance. On elemental metals' clean boundaries this method missed its lab check, as in earlier studies, since real polycrystals resisted up to several times as much.", "the_dilute_site": {"about": "In r²SCAN, PBEsol and RPBE, on r²SCAN's structures, scaled to each method's lattice, at a fixed length and at 0 K. A negative energy favours the boundary over the guest's lowest site in the bulk. In 20 tests, twice the area moved such an energy by about 0.04 eV on average (3 to 6% of the mean size), and by 0.2 eV at most. The lab check above isn't of these energies.", "sort": "in place of Rh", "distance_from_the_boundary's_plane_A": 4.28, "segregation_energy_eV": {"r²SCAN": -0.1, "PBEsol": -0.11, "RPBE": -0.09}}, "by_coverage": [{"guests_per_nm2": 1.41, "guests'_spacing_along_their_rows_and_between_those_A": [8.5, 8.3], "doubts": ["Some of these results are doubtful; see the notes after them."], "results": {"r²SCAN": {"specific_resistance_fOhm_m2": 0.408, "conductance_per_fOhm_m2": 1.191, "perfect_crystal's_ballistic_conductance_per_fOhm_m2": 2.31, "percent_of_channels_reflected": 48.5, "program's_estimate_of_the_k_sum's_error_in_the_conductance_percent": 0.8}, "PBEsol": {"specific_resistance_fOhm_m2": 0.425, "conductance_per_fOhm_m2": 1.162, "perfect_crystal's_ballistic_conductance_per_fOhm_m2": 2.29, "percent_of_channels_reflected": 49.4, "program's_estimate_of_the_k_sum's_error_in_the_conductance_percent": 0.8}, "LAK": {"specific_resistance_fOhm_m2": 0.388, "conductance_per_fOhm_m2": 1.224, "perfect_crystal's_ballistic_conductance_per_fOhm_m2": 2.33, "percent_of_channels_reflected": 47.6, "program's_estimate_of_the_k_sum's_error_in_the_conductance_percent": 0.7}}, "clean_boundary's_specific_resistance_fOhm_m2": {"r²SCAN": 0.368, "PBEsol": 0.385, "LAK": 0.347}, "added_resistance_fOhm_m2": {"r²SCAN": 0.04, "PBEsol": 0.039, "LAK": 0.041}, "added_as_percent_of_the_clean": {"r²SCAN": 11, "PBEsol": 10, "LAK": 12}, "agreement": "All 3 methods with a value have it raise the resistance, by 10% to 12%.", "in_r²SCAN": {"guest's_neighbours_within_1.25_times_its_shortest_bonds_A": {"Rh": [2.65, 2.65, 2.65, 2.68, 2.68, 2.71, 2.71, 2.71, 2.71, 2.74, 2.74, 2.74]}, "widening_over_the_clean_boundary_A": 0.02, "grains'_slide_from_the_start_A": 0.02, "largest_change_in_a_distance_under_3.5_A_from_the_start_A": 0.01, "guest's_Bader_charge_e": 1.63}, "notes_on_the_results": {"doubts": ["In r²SCAN and PBEsol and LAK this cell or the clean one lacks the second, refined self-consistent run, so their difference is less sure."]}}, {"guests_per_nm2": 2.83, "guests'_spacing_along_their_rows_and_between_those_A": [5.4, 6.6], "doubts": ["Some of these results are doubtful; see the notes after them."], "results": {"r²SCAN": {"specific_resistance_fOhm_m2": 0.458, "conductance_per_fOhm_m2": 1.123, "perfect_crystal's_ballistic_conductance_per_fOhm_m2": 2.31, "percent_of_channels_reflected": 51.4, "program's_estimate_of_the_k_sum's_error_in_the_conductance_percent": 0.7}, "PBEsol": {"specific_resistance_fOhm_m2": 0.473, "conductance_per_fOhm_m2": 1.102, "perfect_crystal's_ballistic_conductance_per_fOhm_m2": 2.3, "percent_of_channels_reflected": 52.1, "program's_estimate_of_the_k_sum's_error_in_the_conductance_percent": 0.8}, "LAK": {"specific_resistance_fOhm_m2": 0.441, "conductance_per_fOhm_m2": 1.149, "perfect_crystal's_ballistic_conductance_per_fOhm_m2": 2.33, "percent_of_channels_reflected": 50.7, "program's_estimate_of_the_k_sum's_error_in_the_conductance_percent": 0.7}}, "clean_boundary's_specific_resistance_fOhm_m2": {"r²SCAN": 0.368, "PBEsol": 0.385, "LAK": 0.347}, "added_resistance_fOhm_m2": {"r²SCAN": 0.09, "PBEsol": 0.087, "LAK": 0.093}, "added_as_percent_of_the_clean": {"r²SCAN": 25, "PBEsol": 23, "LAK": 27}, "agreement": "All 3 methods with a value have it raise the resistance, by 23% to 27%.", "in_r²SCAN": {"guest's_neighbours_within_1.25_times_its_shortest_bonds_A": {"Rh": [2.63, 2.65, 2.65, 2.69, 2.69, 2.7, 2.71, 2.71, 2.72, 2.72, 2.74, 2.74]}, "widening_over_the_clean_boundary_A": 0.05, "grains'_slide_from_the_start_A": 0.06, "largest_change_in_a_distance_under_3.5_A_from_the_start_A": 0.07, "guest's_Bader_charge_e": 1.63}, "notes_on_the_results": {"doubts": ["In r²SCAN and PBEsol and LAK this cell or the clean one lacks the second, refined self-consistent run, so their difference is less sure.", "In the transmission's longer slab r²SCAN leaves a force of 0.10 eV/Å on a relaxed atom."]}}, {"guests_per_nm2": 5.65, "guests'_spacing_along_their_rows_and_between_those_A": [2.7, 6.6], "doubts": ["Some of these results are doubtful; see the notes after them."], "results": {"r²SCAN": {"specific_resistance_fOhm_m2": 0.581, "conductance_per_fOhm_m2": 0.9873, "perfect_crystal's_ballistic_conductance_per_fOhm_m2": 2.32, "percent_of_channels_reflected": 57.4, "program's_estimate_of_the_k_sum's_error_in_the_conductance_percent": 0.7}, "PBEsol": {"specific_resistance_fOhm_m2": 0.591, "conductance_per_fOhm_m2": 0.9735, "perfect_crystal's_ballistic_conductance_per_fOhm_m2": 2.29, "percent_of_channels_reflected": 57.6, "program's_estimate_of_the_k_sum's_error_in_the_conductance_percent": 0.7}, "LAK": {"specific_resistance_fOhm_m2": 0.573, "conductance_per_fOhm_m2": 0.9987, "perfect_crystal's_ballistic_conductance_per_fOhm_m2": 2.33, "percent_of_channels_reflected": 57.2, "program's_estimate_of_the_k_sum's_error_in_the_conductance_percent": 0.6}}, "clean_boundary's_specific_resistance_fOhm_m2": {"r²SCAN": 0.368, "PBEsol": 0.385, "LAK": 0.347}, "added_resistance_fOhm_m2": {"r²SCAN": 0.213, "PBEsol": 0.206, "LAK": 0.225}, "added_as_percent_of_the_clean": {"r²SCAN": 58, "PBEsol": 53, "LAK": 65}, "agreement": "All 3 methods with a value have it raise the resistance, by 53% to 65%.", "in_r²SCAN": {"guest's_neighbours_within_1.25_times_its_shortest_bonds_A": {"Rh": [2.64, 2.66, 2.66, 2.71, 2.71, 2.72, 2.73, 2.73, 2.75, 2.75], "Ta": [2.69, 2.69]}, "widening_over_the_clean_boundary_A": 0.11, "grains'_slide_from_the_start_A": 0.11, "largest_change_in_a_distance_under_3.5_A_from_the_start_A": 0.12, "guest's_Bader_charge_e": 1.36}, "notes_on_the_results": {"doubts": ["In r²SCAN and PBEsol and LAK this cell or the clean one lacks the second, refined self-consistent run, so their difference is less sure.", "In the transmission's longer slab r²SCAN leaves a force of 0.11 eV/Å on a relaxed atom."]}}], "the_boundary": {"about": "In r²SCAN, for the clean boundary in the periodic bicrystal. A bond joins atoms within 3.24 Å. An atom is disturbed if its neighbours lie, as a root mean square, over a tenth of the shortest bond from their places in either grain.", "lattice_constants_A": [3.801, 3.801, 3.801], "energy_J_m2": 0.969, "excess_volume_A3_per_A2": 0.21, "repeat's_area_A2": 17.7, "the_boundary's_plane_is": "a glide plane", "disturbed_atoms_per_nm2": 33.9, "net_bonds_missing_per_nm2": 22.6, "shortest_distances_A": {"bicrystal": {"Rh–Rh": 2.59}, "bulk": {"Rh–Rh": 2.69}}}, "structure_at_5.65_guests_per_nm2": {"guest's_place_among_the_atoms_between_counted_from_0": 6, "repeat_in_the_plane_A": [[2.6874, 0.0, 0.0], [0.0, 6.5829, 0.0]], "lower_crystal": {"fills_the_heights_below_A": 3.214, "vectors_A": [[-2.6874, 0.0, 0.0], [0.0, -6.5829, 0.0], [1.3437, -2.1943, 0.7758]], "atoms_A": [["Rh", 0.67, 3.86, 6.705]]}, "atoms_between_A": [["Rh", 0.67, 6.056, 3.578], ["Rh", 2.014, 3.86, 4.379], ["Rh", 0.67, 1.636, 5.165], ["Rh", 2.014, 6.056, 5.967], ["Rh", 0.67, 3.895, 6.7], ["Rh", 2.014, 1.657, 7.509], ["Ta", 0.67, 6.047, 8.364], ["Rh", 2.014, 3.85, 9.02], ["Rh", 0.67, 1.623, 9.886], ["Rh", 2.014, 6.084, 10.736], ["Rh", 0.67, 3.861, 11.343], ["Rh", 2.014, 1.728, 12.175], ["Rh", 2.014, 4.889, 13.275], ["Rh", 0.67, 0.459, 14.017], ["Rh", 2.014, 2.668, 14.714], ["Rh", 0.67, 4.847, 15.541], ["Rh", 2.014, 0.471, 16.33], ["Rh", 0.67, 2.654, 17.066], ["Rh", 2.014, 4.843, 17.865], ["Rh", 0.67, 0.451, 18.635], ["Rh", 2.014, 2.647, 19.39], ["Rh", 0.67, 4.839, 20.187], ["Rh", 2.014, 0.451, 20.961], ["Rh", 0.67, 2.644, 21.721]], "upper_crystal": {"fills_the_heights_above_A": 22.119, "vectors_A": [[2.6874, 0.0, 0.0], [0.0, 6.5829, 0.0], [-1.3437, 2.1943, 0.7758]], "atoms_A": [["Rh", 0.67, 0.451, 18.628]]}}, "run_times": ["r²SCAN relaxation between two leads, in our DFT code, 2 runs (42 atoms): 49 to 116 s each on 16 vCPUs (AMD EPYC, Intel Xeon).", "r²SCAN relaxation of a bicrystal and its third vector, in our DFT code, 2 runs (128 atoms): 56 to 231 s each on 32 vCPUs (AMD EPYC 9755, Intel Xeon).", "r²SCAN relaxation between two leads, in our DFT code, 2 runs (84 to 168 atoms): 13 to 29 s each on one H100.", "r²SCAN transmission in our DFT code, 2 runs (124 to 248 atoms): 1,647 to 4,363 s each on 32 vCPUs (AMD EPYC, AMD EPYC 9755).", "PBEsol transmission in our DFT code, 2 runs (124 to 248 atoms): 1,709 to 7,954 s each on 32 vCPUs (AMD EPYC 9755, Intel Xeon).", "LAK transmission in our DFT code, in which at least one calculation stopped for want of memory: 769 s on 32 vCPUs (AMD EPYC 9755).", "LAK transmission in our DFT code (248 atoms): 411 s on one H100.", "r²SCAN transmission in our DFT code, 2 runs (62 atoms): 545 to 1,356 s each on 16 vCPUs (Intel Xeon 6975P-C).", "PBEsol transmission in our DFT code, 2 runs (62 atoms): 543 to 1,780 s each on 16 vCPUs (Intel Xeon 6975P-C, Intel Xeon Platinum 8375C).", "LAK transmission in our DFT code, 2 runs (62 atoms): 691 to 1,980 s each on 16 vCPUs (Intel Xeon 6975P-C, Intel Xeon Platinum 8488C).", "r²SCAN relaxation of a bicrystal and its third vector, in our DFT code, 4 runs (32 to 64 atoms): 22 to 235 s each on 16 vCPUs (Intel Xeon, Intel Xeon 6975P-C, Intel Xeon Platinum 8488C).", "LAK transmission in our DFT code (124 atoms): 2,022 s on 32 vCPUs (Intel Xeon)."]}